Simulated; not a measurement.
{"formula": "Fe3NiP2", "space_group": "Pmc2_1", "property": "plasma frequency and Fermi velocity", "method": {"name": "r²SCAN", "program": "The DFT code and BoltzTraP2 26.3.1", "known_error": "In our tests on 28 metals, its plasma frequencies missed the measured ones by 13% in the median and were mostly too high, most of all in the magnets Fe and FeSn, at 1.7 and 2.6 times the measured."}, "notes": ["BoltzTraP2 interpolated the bands from 660 irreducible k-points. The sums over the Fermi surface are at 300 K, without spin–orbit coupling. The plasma frequency is Drude's, unscreened. All electrons are taken to have one mean free path λ, which isn't calculated. Correlations that make electrons heavier are left out.", "These are the figures of the magnetic order that is given, and can change much with that order.", "The remaining notes are on the crystal's structure and ground state.", "r²SCAN puts the magnetic metals Cr, Fe and Co too low in energy beside many of their compounds, so one that has been made can seem unstable, most of all where that element is among its competing phases.", "r²SCAN can give a metal moments that are too large, or that the real one lacks, and can choose the wrong order."], "caution": "The crystal's structure or ground state is in some doubt; see the notes after the results.", "structure": {"cell": {"a": 3.522, "b": 6.442, "c": 5.785}, "sites": [["Fe", "2a", 0, 0.0872, 0], ["Fe", "2a", 0, 0.3168, 0.3803], ["Fe", "2b", 0.5, 0.1831, 0.6733], ["Ni", "2b", 0.5, 0.4162, 0.0552], ["P", "2a", 0, 0.3698, 0.7583], ["P", "2b", 0.5, 0.1309, 0.2954]], "relaxed_in": "r²SCAN", "starting_structure": "a calculated one from the Materials Project"}, "values": {"plasma_frequency_eV": 1.87, "rms_fermi_velocity_1e5_m_per_s": 1.97, "resistivity_times_mean_free_path_1e-16_ohm_m2": 30.2, "lowest_plasma_frequency_eV": 1.76, "highest_plasma_frequency_eV": 2.06, "resistivity_times_mean_free_path_along_best_axis_1e-16_ohm_m2": 26.4, "resistivity_times_mean_free_path_along_worst_axis_1e-16_ohm_m2": 35.3, "spin_polarisation_of_current_percent": -8}, "ground_state": {"method": "r²SCAN", "program": "dft", "energy_above_hull_meV_per_atom": 57, "magnetic_order": "ferromagnetic", "kind_of_order_is_decided_in_this_method": false}, "notes_on_the_results": {"notes": ["The plasma frequency is 2.06 eV along c, 1.78 along a and 1.76 along b, with a root mean square of 1.87.", "The resistivity times λ is 26.4 × 10⁻¹⁶ Ω m² along c, 30.1 along a and 35.3 along b, with a harmonic mean of 30.2.", "The mean plasma frequency is 1.27 eV for the majority spin and 1.38 eV for the minority spin, which add in squares. In these sums the two spins have 0.08 and 0.30 states per eV and atom, with root-mean-square velocities of 2.94 and 1.63 × 10⁵ m/s. With one relaxation time, the current's spin polarisation is 8%, in favour of the minority spin.", "The remaining notes are on the crystal's structure and ground state.", "The magnetic order is undecided, since the lowest states are too close to rank with confidence."]}, "run_times": {"this_property": ["r²SCAN single point with band energies, 6 runs (12 atoms, 672 k-points, spin-polarised): from 36 s (bands at 105 k-points) to 61 s (bands at 330 k-points) on 16 vCPUs (AMD EPYC), summing to 5.1 min.", "BoltzTraP2, band interpolation and Boltzmann transport, 3 runs (12 atoms): from 6 s (13 bands, 105 irreducible k-points) to 8 s (14 bands, 660 irreducible k-points) on 4 vCPUs (AMD EPYC), summing to 20 s.", "Together these used 82 vCPU-minutes."]}}